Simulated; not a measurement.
{"formula": "HfCu4Sn", "space_group": "F-43m", "property": "Mössbauer parameters", "of": {"nucleus": "119Sn"}, "method": {"name": "r²SCAN", "program": "dft", "known_error": "In our tests its isomer shifts missed 27 measured ones by 0.12 mm/s on average, and its splittings were typically a quarter off, and too large for tin(II)."}, "notes": ["The parameters are for atoms at rest. Velocities are for the γ ray of 23.87 keV.", "The isomer shift is against CaSnO₃ or SnO₂, from the density at the nucleus by a straight line that is fitted to the measured shifts of 27 sites. How well it ranks similar crystals hasn't been tested.", "The values leave out spin–orbit coupling."], "structure": {"cell": {"a": 7.048}, "sites": [["Hf", "4a", 0, 0, 0], ["Cu", "16e", 0.6258, 0.6258, 0.6258], ["Sn", "4c", 0.25, 0.25, 0.25]], "relaxed_in": "r²SCAN", "starting_structure": "a calculated one from the Alexandria database"}, "values": {"sites": {"Sn": {"isomer_shift_mm_per_s": 1.5, "quadrupole_splitting_mm_per_s": 0}}}, "ground_state": {"method": "r²SCAN", "program": "dft", "energy_above_hull_meV_per_atom": 114, "magnetic_order": "none"}, "notes_on_the_results": {"notes": ["By Löwdin's projections, Sn's valence shell holds 1.40 s and 3.31 p electrons. These counts move charge from anions to cations, so they compare only between sites with like neighbours, and to about 0.03 electron. In a few test crystals an s electron was worth about +3.6 mm/s of shift, and a p electron −0.4."]}, "run_times": {"this_property": ["r²SCAN single point with electric field gradients, 2 runs (6 atoms): 45 s (13×13×13 k-mesh) and 73 s (17×17×17 k-mesh) on 4 vCPUs (Intel Xeon).", "r²SCAN single point (6 atoms, 1,024 k-points): 36 s on 4 vCPUs (Intel Xeon).", "Together these used 10 vCPU-minutes."]}}